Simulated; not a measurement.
{"formula": "Na2In2GeSe6", "space_group": "Cc", "property": "the band gap as a Kohn–Sham gap plus an explicit derivative discontinuity", "method": {"name": "the GLLB-SC potential, starting from the crystal as relaxed in r²SCAN+rVV10", "program": "GPAW 26.7.0", "run_in": "GLLB-SC", "in_general": "Kuisma and colleagues' potential (2010) models exact exchange, and jumps when an electron is added. It runs self-consistently on the ground state's structure, in any antiferromagnetic order, without spin–orbit coupling. Against measured gaps (Tran and Blaha's list, 2017), at measured cells, ours err by 0.35 eV without bias for 29 common s–p semiconductors. They average 0.8 eV too high for 19 wide-gap insulators, and 0.9 too low for four copper(I) compounds. GPAW gives the levels and the discontinuity, and our own scripts find the band edges. Any check in JDFTx uses pseudopotentials from an atomic solver of our own, since it can't read GPAW's files."}, "structure": {"cell": {"a": 12.725, "b": 8.096, "c": 12.822, "beta": 108.9}, "sites": [["Na", "4a", 0, 0.0763, 0], ["Na", "4a", 0.2184, 0.3052, 0.67], ["In", "4a", 0.0364, 0.4209, 0.3135], ["In", "4a", 0.3513, 0.0644, 0.0087], ["Ge", "4a", 0.2903, 0.226, 0.2551], ["Se", "4a", 0.0185, 0.2758, 0.4854], ["Se", "4a", 0.2103, 0.0038, 0.8112], ["Se", "4a", 0.213, 0.2578, 0.0636], ["Se", "4a", 0.25, 0.4603, 0.3461], ["Se", "4a", 0.4143, 0.2005, 0.6268], ["Se", "4a", 0.4847, 0.235, 0.2999]], "relaxed_in": "r²SCAN+rVV10", "starting_structure": "a measured one from the Crystallography Open Database"}, "values": {"band_gap_in_GLLB-SC_in_eV": 2.69, "excess_of_the_least_direct_gap_over_the_band_gap_in_GLLB-SC_in_eV": 0}, "notes_on_the_results": {"notes": ["Band gap in GLLB-SC, by GPAW, on the structure that r²SCAN+rVV10 gave: 2.69 eV, direct, at Γ.", "The Kohn–Sham levels lie 1.87 eV apart, and the derivative discontinuity raises the empty ones by 0.82 eV.", "Band gap in r²SCAN+rVV10 itself, by our DFT code in the ground state: 1.82 eV, indirect, from a point near k = (0, 0.17, 0) to Γ. Here k is in the reciprocal axes of the conventional cell."]}, "run_times": {"this_calculation": ["GPAW, GLLB-SC ground state and band-edge search (22 atoms, 18 k-points): 29 min on 16 vCPUs (Intel Xeon)."]}}